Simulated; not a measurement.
{"formula": "Tl2ThBr4Cl2", "space_group": "C2/m", "property": "effective masses", "method": {"name": "r²SCAN+rVV10 without spin–orbit coupling or phonons, as the bare bands' conductivity masses, averaged over each edge's carriers at 300 K", "program": "The DFT code and BoltzTraP2 26.3.1", "known_error": "We have no test on the bands of thorium, whose masses depend strongly on the functional."}, "notes": ["A carrier's mass is the harmonic mean over directions.", "The distance to the next band is the least at one k-point, among the states within 0.1 eV of the edge.", "In reality an actinide's 5f bands are much changed by spin–orbit coupling and by correlation, which are left out, so the figures for any edge that is made of them are only a rough guide.", "Coordinates of k are in the reciprocal axes of the conventional cell.", "The remaining notes are on the crystal's structure and ground state.", "Without spin–orbit coupling, the gap in r²SCAN+rVV10 of a halide of Tl or Pb is typically about 10% too narrow.", "With spin–orbit coupling a gap in r²SCAN+rVV10 is usually too narrow, so it needn't be nearer the real one than the gap without."], "caution": "The crystal's structure or ground state is in some doubt; see the notes after the results.", "structure": {"cell": {"a": 12.911, "b": 7.608, "c": 7.773, "beta": 127.88}, "sites": [["Tl", "4i", 0.2402, 0, 0.745], ["Th", "2a", 0, 0, 0], ["Br", "8j", 0.0487, 0.2584, 0.793], ["Cl", "4i", 0.2524, 0, 0.3416]], "relaxed_in": "r²SCAN+rVV10", "starting_structure": "a calculated one from the Alexandria database"}, "values": {"electron_mass_mₑ": 0.52, "electron_masses_by_direction_mₑ": {"at 18° from the normal to the bc plane": 0.39, "along b": 0.5, "at 18° from c": 0.85}, "electron_density_of_states_mass_mₑ": 0.52, "effective_density_of_conduction_states_at_300_K_per_cm3": 9.5e+18, "conduction_bottom_at": "zone-boundary point k = (1, 0, 0)", "distance_to_the_next_conduction_band_eV": 0.48, "hole_mass_mₑ": 1.5, "hole_masses_by_direction_mₑ": {"at 4° from the normal to the ab plane": 1.4, "along b": 1.5, "at 4° from a": 1.6}, "hole_density_of_states_mass_mₑ": 3.3, "effective_density_of_valence_states_at_300_K_per_cm3": 1.5e+20, "valence_top_at": "zone-boundary point k = (0.5, 0.5, −0.5)", "distance_to_the_next_valence_band_eV": 0.09}, "ground_state": {"method": "r²SCAN+rVV10", "program": "dft", "energy_above_hull_meV_per_atom": 43, "magnetic_order": "none"}, "notes_on_the_results": {"notes": ["The remaining notes are on the crystal's structure and ground state.", "The crystal's relaxation moved far from the starting structure."]}, "run_times": {"this_property": ["r²SCAN+rVV10 single point with band energies, 5 runs (9 atoms, 3×3×3 k-mesh): from 4 s (bands at 57 k-points) to 7 s (bands at 320 k-points) on 16 vCPUs (AMD EPYC), summing to 30 s.", "r²SCAN+rVV10 single point with band energies, 2 runs (9 atoms, 3×3×3 k-mesh): 8 s (bands at 1 k-point) and 12 s (bands at 46 k-points) on 4 vCPUs (Intel Xeon).", "BoltzTraP2, band interpolation and Boltzmann transport (9 atoms, 7 bands, 618 irreducible k-points): 22 s on 4 vCPUs (AMD EPYC).", "Together these used 11 vCPU-minutes."]}}